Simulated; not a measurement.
{"step": "CH3N(CH3)CHCH(CH3)O* → CH3N(CH2)CHCH(CH3)O* + H*", "face": "NiSi₂(111)", "about": "Part of a network of reactions for the thermal atomic layer deposition of NiSi2 on itself. The slab was cut from the crystal at rev-vdW-DF2's lattice (a = 5.437 Å), and is 10.9 Å thick, with its lowest 50% of atoms held and Si outermost. In rev-vdW-DF2 it had the lowest surface energy of 18 endings of 9 low-index faces that aren't polar, each in its smallest cell, at chemical potentials midway between those of the film's equilibria with its two neighbouring solids. In rev-vdW-DF2's tests of this slab with Cl, CO and an adatom, a finer k-mesh than the energies' moved an energy of adsorption by up to 0.02 eV (2.5%), a wider cell (where the site was the same) by 0.009 eV (1.1%), and more held layers by 0.01 eV (1.2%), where the percentages are of those energies' mean size.", "method": "Plane-wave PAW DFT in our DFT code. rev-vdW-DF2 made the structures and vibrations, from starts that learned potentials proposed, and r²SCAN+rVV10, optB88-vdW and RPBE are single points on those structures. optB88-vdW is close kin to rev-vdW-DF2, so their agreement shows little, and RPBE has no dispersion, so it binds large fragments too weakly. A star marks what is adsorbed. Each fragment is alone in its cell on a clean face, where a film that grows is crowded and rough. Energies are electronic, with no zero-point energy unless they say so. The slab is Ni36Si72, with its lowest 54 atoms held, in a cell of 1.15 nm² by 27.5 Å, with a dipole correction. Its k-mesh is 2×2 shifted for structures and 3×3 shifted for energies, which are extrapolated from a Gaussian smearing of 0.2 eV. Each energy had a search for lower electronic states. rev-vdW-DF2's also tested for a magnet, and the other methods have spin only where it found one. Wavenumbers are with the slab held still, so by the reduced mass the stretch of a bond to one of its atoms is too low, by up to about half where that atom is much the lighter. Reactants and products are each at their lowest found, and apart, from runs that aren't among those timed here. Atoms count as bonded within 1.22 times the sum of their covalent radii plus 0.1 Å, and hollows of different stacking aren't told apart.", "search": "The learned potential PET-MAD began 18 scans and 40 guesses with the bonds half made, and refined the lowest, which it also tried at 24 other places. Another learned potential climbed from 32 copies of the lowest tops. DFT tried 3 of the lowest paths, and a lower one may exist. Moves between sites and conformers are taken to be faster than the step. One calculator jumped between all these structures, which is the likely cause of any warning on its trajectory's energy.", "known_errors": ["Against 15 barriers of small molecules on Ru, Rh, Ir and NiAl, derived from measurements (three are those of functionals that match molecular beams, one of them RPBE), the mean absolute error was 0.41 eV (46% of the mean size) in rev-vdW-DF2, 0.50 (55%) in r²SCAN+rVV10, 0.35 (39%) in optB88-vdW and 0.16 (18%) in RPBE. On average rev-vdW-DF2 put the 7 from the gas 0.56 eV (77%) too low, the 5 splittings on the surface 0.29 eV (31%) too low and the 3 recombinations 0.28 eV (22%) too high. In rev-vdW-DF2, 29 differences between them of over 0.2 eV (0.87 on average) were 58% off, and 86% had the right sign. So rev-vdW-DF2 missed our pass mark (0.2 eV and 25%, with differences under 50% off and 85% right in sign). RPBE met it. Trends between faces are barely tested. No measured case had a halogen, a precursor or a large ligand, or was on Mo or a silicide.", "A random 162 steps were searched again on PET-MAD alone, about three times as hard and from another seed. In rev-vdW-DF2 its top was over 0.1 eV lower (about 14% of a typical barrier) in 24, and that much higher in 11. Only 10 of the lower ones were converged saddles that lead to the products, and those were at most 0.5 eV lower.", "As a test of the program alone, VASP made r²SCAN+rVV10 single points on the same structures for 1099 steps of smaller fragments without spin. Its barriers differed from our DFT code's by a mean 0.004 eV (0.6% of their mean size), and by at most 0.03."], "outcome": "In DFT a rough band between a minimum of the reactants and one of the products showed no saddle above both, so the top is the highest minimum on it.", "top_above_the_reactants_eV": {"rev-vdW-DF2": 0.82, "r²SCAN+rVV10": 0.79, "optB88-vdW": 0.83, "RPBE": 0.89, "range": "0.10 eV, 12% of their mean size (0.04 eV without RPBE)"}, "reaction_energy_eV": {"rev-vdW-DF2": -0.25, "r²SCAN+rVV10": -0.42, "optB88-vdW": -0.24, "RPBE": -0.11, "range": "0.31 eV, 122% of their mean size (0.18 eV without RPBE)", "signs": "agree"}, "rates": {"about": "By transition-state theory, at kT/h over the highest in free energy of the top and the two sides, with no tunnelling, diffusion or count of equivalent paths. Where two fragments meet, a constant is per site, and is to be multiplied by both coverages. The adsorbate's atoms vibrate harmonically on a rigid slab, with imaginary modes and those under 50 cm⁻¹ raised to that, which understates the entropy of what is loosely bound.", "°C": [200, 300, 400], "forward": {"rev-vdW-DF2_zero_point_change_to_the_top_eV": -0.1, "rev-vdW-DF2_prefactor_over_the_top_at_300_°C_per_s": "7.5e+12", "log10_rate_constant_per_s": {"rev-vdW-DF2": [5.1, 6.5, 7.5], "r²SCAN+rVV10": [5.4, 6.8, 7.8], "optB88-vdW": [4.9, 6.4, 7.5], "RPBE": [4.4, 6.0, 7.1], "range": [1.0, 0.8, 0.7], "range_without_RPBE": [0.5, 0.4, 0.3]}}, "backward": {"rev-vdW-DF2_zero_point_change_to_the_top_eV": 0.0, "rev-vdW-DF2_prefactor_over_the_top_at_300_°C_per_s": "2.9e+13", "log10_rate_constant_per_s": {"rev-vdW-DF2": [2.0, 4.1, 5.5], "r²SCAN+rVV10": [0.5, 2.9, 4.5], "optB88-vdW": [2.0, 4.1, 5.6], "RPBE": [2.9, 4.8, 6.2], "range": [2.4, 1.9, 1.7], "range_without_RPBE": [1.5, 1.2, 1.1]}}}, "in_rev-vdW-DF2": {"apart": {"CH3N(CH3)CHCH(CH3)O*": "O to 1 Si; C to 1 Si", "CH3N(CH2)CHCH(CH3)O*": "C to 1 Si (×2); O to 1 Si", "H*": "H to 1 Si"}, "along_the_path": {"before": {"eV_against_the_top_on_the_structures_mesh": -0.7, "parting_C15–H18_Å": 1.11, "bonded": "O to 1 Si; C to 1 Si"}, "top": {"eV_against_the_top_on_the_structures_mesh": 0.0, "parting_C15–H18_Å": 2.25, "bonded": "O to 1 Si; C to 1 Si; H to 1 Si"}, "after": {"eV_against_the_top_on_the_structures_mesh": 0.0, "parting_C15–H18_Å": 2.25, "bonded": "O to 1 Si; C to 1 Si; H to 1 Si"}}, "at_the_top": {"bonds_to_the_slab_Å": {"O7–Si(s)": [1.71], "C8–Si(s)": [2.05], "H18–Si(s)": [1.51]}, "own_bonds_Å": {"C1–C5": 1.53, "C5–O7": 1.43, "C5–C8": 1.55, "C8–N10": 1.45, "N10–C11": 1.46, "N10–C15": 1.31}, "bader_charge_e": -1.42, "bader_charges_e": {"C1": 0.03, "C5": 0.49, "O7": -1.32, "C8": -0.15, "N10": -1.14, "C11": 0.3, "C15": 0.54}, "work_function_eV": {"clean": 4.74, "with_it": 3.3}, "largest_move_of_a_slab_atom_Å": 0.19, "wavenumbers_cm-1": "53 87 118 136 150 164 186 208 227 252 322 337 382 429 475 501 584 614 659 716 796 864 880 917 967 985 1055 1083 1089 1103 1110 1253 1288 1304 1324 1353 1386 1409 1420 1429 1445 1447 1570 1930 2809 2912 2949 2953 2991 3014 3025 3058 3070 3199", "structure_Å": "C1 0.00 0.00 3.70; H2 -0.84 -0.40 4.29; H3 0.95 -0.36 4.13; H4 -0.02 1.10 3.77; C5 -0.10 -0.39 2.23; H6 0.75 0.08 1.70; O7 -1.32 0.16 1.71; C8 0.12 -1.92 2.01; H9 1.14 -2.13 2.38; N10 -0.78 -2.77 2.76; C11 -0.24 -4.07 3.15; H12 0.20 -4.55 2.26; H13 -1.03 -4.70 3.55; H14 0.55 -3.91 3.90; C15 -2.03 -2.46 2.99; H16 -2.66 -3.17 3.52; H17 -2.38 -1.46 2.72; H18 -3.65 -2.75 1.45; Si(s) -1.55 0.62 0.09; Si(s) 0.26 -2.50 0.05; Si(s) -3.53 -2.63 -0.05"}}, "notes": ["Another path has a saddle in rev-vdW-DF2, at +0.20 eV from this top."], "run_times": ["a search for a fragment's poses with the learned potential PET-MAD (126 atoms): 1,892 s on 16 vCPUs (Intel Xeon).", "a search for a step's saddles with the learned potential PET-MAD (126 atoms): 3,668 s on 16 vCPUs (Intel Xeon).", "rev-vdW-DF2 search for a saddle and its ends in our DFT code, with the learned potential PET-MAD choosing the steps (126 atoms): 1,769 s on 16 vCPUs (AMD EPYC).", "rev-vdW-DF2 relaxation of a slab in our DFT code (108 atoms): 33 s on 16 vCPUs (AMD EPYC).", "rev-vdW-DF2 single point on a slab in our DFT code, with a search for lower electronic states, 3 runs (108 to 126 atoms): 26 to 380 s each on 16 vCPUs (AMD EPYC).", "r²SCAN+rVV10 single point on a slab in our DFT code, with a search for lower electronic states, 2 runs (108 to 126 atoms): 128 to 245 s each on 16 vCPUs (AMD EPYC).", "optB88-vdW single point on a slab in our DFT code, with a search for lower electronic states, 2 runs (108 to 126 atoms): 47 to 78 s each on 16 vCPUs (AMD EPYC, Intel Xeon).", "RPBE single point on a slab in our DFT code, with a search for lower electronic states, 2 runs (108 to 126 atoms): 45 to 166 s each on 16 vCPUs (AMD EPYC, Intel Xeon).", "searches for saddles and their ends with a learned potential, and not DFT (126 atoms): 25 s on one shared H100.", "rev-vdW-DF2 force constants of an adsorbate by finite differences in our DFT code, 3 runs (126 atoms): 604 to 917 s each on 16 vCPUs (AMD EPYC, Intel Xeon)."]}